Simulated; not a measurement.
{"material": "amorphous Al₀.₅Ti₀.₅O₁.₀₇N₀.₄₆ on GaN", "family": "amorphous insulators on GaN and silicon carbide", "design": {"channel": "GaN", "host": "Ti", "guest": "Al", "share": 0.5, "nitrogen": 0.3}, "what": "one periodic stack of amorphous Al₀.₅Ti₀.₅O₁.₀₇N₀.₄₆ and GaN(0001), with two interfaces", "formula": "Al25Ga120Ti25H18N145O59", "method": "Quenched from the melt with the learned potential PET-MAD, and partly relaxed in r²SCAN with the channel's inner planes held. The barriers use this stack's line-up, HSE06 edges for the channel, and dielectric-dependent PBE0 edges for the vibrating glass. The channel is two mirrored halves, whose backs are capped with hydrogen and face each other across a gap.", "check_against_measurements": {"summary": "Barriers for holes were compared with 18 photoemission values from three groups, mostly of simple oxides on GaN. A change of insulator within one group's values was 0.63 eV off, against 1.03 eV for predicting no change, but among the metal oxides alone it was hardly better than predicting no change. Barriers for electrons failed the same check (1.6 eV off, no better than no change), and oxynitrides, the interface's own dipole and the other properties are unchecked.", "properties": {"barrier for holes": {"bar": "missed, with an error in a change of 0.63 eV, where 0.5 was allowed and predicting no change gives 1.03", "least_change_taken_as_resolved": "0.65 eV"}}, "failed": {"barrier for electrons": "an error in a change of 1.63 eV, against a bar of 0.50 and 1.60 for predicting no change"}}, "known_limit": "Against 12 measured cases on GaN and SiC, ten of this method's conduction edges were within about 0.8 eV, as often high as low. MgO's was about 3 eV too low, and that of an oxide of Al and Ti 1.5 eV too high. So a change in the barrier for electrons between insulators was no better than predicting none.", "caveats": ["By our own rule, a cell is partly crystallised if its cations' strongest Bragg peak is over half a perfect crystal's. Glassy ones have 0.15 to 0.4 of it, and some lie between.", "The hybrid's gaps of these glasses can miss those of real films by about 2 eV either way. Silica's is 9.9 eV against a measured 8.9 (Afanas'ev and Stesmans, 2000), and MgO's barriers on GaN are 2.3 eV for holes and 0.1 for electrons, against a measured 1.2 and 2.8 (Supardan and colleagues, 2019)."], "why_null": "On GaN, this method put the conduction edge about 3 eV too low for MgO, and 1.5 eV too high for an oxide of Al and Ti, so it gives no barrier for electrons for insulators like those.", "against_photoemission": "This very pair wasn't compared. In the check's Al₀.₆₄Ti₀.₃₆O₁.₆₈ on GaN, the insulator's conduction edge over the channel's valence edge is 1.55 eV above one group's measured value, and the barrier for holes is 0.66 eV above one group's measured value. Nitrogen moves the valence edge, and this design may miss by another amount.", "quench_ps": 13.8, "partly_crystallised": false, "strongest_bragg_peak_of_the_cations": 0.255, "barriers_ev": {"electrons": null, "holes": 0.236}, "r2scan_gap_at_one_k_point_ev": 2.15, "largest_force_left_ev_angstrom": 0.099, "structure_from_learned_potential": {"lattice_angstrom": [[9.567, 5.524, 0.0], [-9.567, 5.524, 0.0], [0.0, 0.0, 46.014]], "sites_fractional": [["Ga", 0.0007, 0.4972, 0.6076], ["Ga", 0.1687, 0.8302, 0.6083], ["Ga", 0.9983, 0.0003, 0.6109], ["Ga", 0.1725, 0.3302, 0.6111], ["Ga", 0.3295, 0.6613, 0.6094], ["Ga", 0.3291, 0.1564, 0.611], ["Ga", 0.5016, 0.4998, 0.6078], ["Ga", 0.6722, 0.8308, 0.6097], ["Ga", 0.5007, 0.9969, 0.6085], ["Ga", 0.669, 0.3289, 0.609], ["Ga", 0.8369, 0.6627, 0.6089], ["Ga", 0.8317, 0.1643, 0.6083], ["N", 0.1672, 0.6641, 0.5943], ["N", 0.3343, 0.9964, 0.5948], ["N", 0.1657, 0.1602, 0.5957], ["N", 0.3354, 0.4996, 0.5949], ["N", 0.5018, 0.8279, 0.5973], ["N", 0.4984, 0.3281, 0.598], ["N", 0.6708, 0.6647, 0.5952], ["N", 0.8342, 0.9984, 0.5953], ["N", 0.6659, 0.1633, 0.5945], ["N", 0.8326, 0.496, 0.5947], ["N", 0.0013, 0.8341, 0.5973], ["N", 0.003, 0.3295, 0.5966], ["Ga", 0.1672, 0.6665, 0.5525], ["Ga", 0.3335, 0.0, 0.5529], ["Ga", 0.1665, 0.1658, 0.5537], ["Ga", 0.3329, 0.4998, 0.553], ["Ga", 0.5002, 0.8323, 0.5537], ["Ga", 0.4993, 0.3319, 0.5539], ["Ga", 0.6674, 0.6668, 0.553], ["Ga", 0.8339, 0.9998, 0.5531], ["Ga", 0.6666, 0.1663, 0.5526], ["Ga", 0.8331, 0.4996, 0.5527], ["Ga", 0.0003, 0.8342, 0.5537], ["Ga", 0.001, 0.3326, 0.5536], ["N", 0.0, 0.5, 0.5394], ["N", 0.1667, 0.8333, 0.5394], ["N", 0.0, 0.0, 0.5394], ["N", 0.1667, 0.3333, 0.5394], ["N", 0.3333, 0.6667, 0.5394], ["N", 0.3333, 0.1667, 0.5394], ["N", 0.5, 0.5, 0.5394], ["N", 0.6667, 0.8333, 0.5394], ["N", 0.5, 0.0, 0.5394], ["N", 0.6667, 0.3333, 0.5394], ["N", 0.8333, 0.6667, 0.5394], ["N", 0.8333, 0.1667, 0.5394], ["Ga", 0.0, 0.5, 0.4969], ["Ga", 0.1667, 0.8333, 0.4969], ["Ga", 0.0, 0.0, 0.4969], ["Ga", 0.1667, 0.3333, 0.4969], ["Ga", 0.3333, 0.6667, 0.4969], ["Ga", 0.3333, 0.1667, 0.4969], ["Ga", 0.5, 0.5, 0.4969], ["Ga", 0.6667, 0.8333, 0.4969], ["Ga", 0.5, 0.0, 0.4969], ["Ga", 0.6667, 0.3333, 0.4969], ["Ga", 0.8333, 0.6667, 0.4969], ["Ga", 0.8333, 0.1667, 0.4969], ["N", 0.1667, 0.6667, 0.483], ["N", 0.3333, 1.0, 0.483], ["N", 0.1667, 0.1667, 0.483], ["N", 0.3333, 0.5, 0.483], ["N", 0.5, 0.8333, 0.483], ["N", 0.5, 0.3333, 0.483], ["N", 0.6667, 0.6667, 0.483], ["N", 0.8333, 1.0, 0.483], ["N", 0.6667, 0.1667, 0.483], ["N", 0.8333, 0.5, 0.483], ["N", 0.0, 0.8333, 0.483], ["N", 1.0, 0.3333, 0.483], ["Ga", 0.1667, 0.6667, 0.4404], ["Ga", 0.3333, 1.0, 0.4404], ["Ga", 0.1667, 0.1667, 0.4404], ["Ga", 0.3333, 0.5, 0.4404], ["Ga", 0.5, 0.8333, 0.4404], ["Ga", 0.5, 0.3333, 0.4404], ["Ga", 0.6667, 0.6667, 0.4404], ["Ga", 0.8333, 1.0, 0.4404], ["Ga", 0.6667, 0.1667, 0.4404], ["Ga", 0.8333, 0.5, 0.4404], ["Ga", 0.0, 0.8333, 0.4404], ["Ga", 1.0, 0.3333, 0.4404], ["N", 0.0, 0.5, 0.4265], ["N", 0.1667, 0.8333, 0.4265], ["N", 0.0, 0.0, 0.4265], ["N", 0.1667, 0.3333, 0.4265], ["N", 0.3333, 0.6667, 0.4265], ["N", 0.3333, 0.1667, 0.4265], ["N", 0.5, 0.5, 0.4265], ["N", 0.6667, 0.8333, 0.4265], ["N", 0.5, 0.0, 0.4265], ["N", 0.6667, 0.3333, 0.4265], ["N", 0.8333, 0.6667, 0.4265], ["N", 0.8333, 0.1667, 0.4265], ["Ga", 0.0, 0.5, 0.384], ["Ga", 0.1667, 0.8333, 0.384], ["Ga", 0.0, 0.0, 0.384], ["Ga", 0.1667, 0.3333, 0.384], ["Ga", 0.3333, 0.6667, 0.384], ["Ga", 0.3333, 0.1667, 0.384], ["Ga", 0.5, 0.5, 0.384], ["Ga", 0.6667, 0.8333, 0.384], ["Ga", 0.5, 0.0, 0.384], ["Ga", 0.6667, 0.3333, 0.384], ["Ga", 0.8333, 0.6667, 0.384], ["Ga", 0.8333, 0.1667, 0.384], ["N", 0.1667, 0.6667, 0.3701], ["N", 0.3333, 1.0, 0.3701], ["N", 0.1667, 0.1667, 0.3701], ["N", 0.3333, 0.5, 0.3701], ["N", 0.5, 0.8333, 0.3701], ["N", 0.5, 0.3333, 0.3701], ["N", 0.6667, 0.6667, 0.3701], ["N", 0.8333, 1.0, 0.3701], ["N", 0.6667, 0.1667, 0.3701], ["N", 0.8333, 0.5, 0.3701], ["N", 0.0, 0.8333, 0.3701], ["N", 1.0, 0.3333, 0.3701], ["H", 0.3333, 1.0, 0.3479], ["H", 0.1667, 0.1667, 0.3479], ["H", 0.3333, 0.5, 0.3479], ["H", 0.5, 0.8333, 0.3479], ["H", 0.6667, 0.6667, 0.3479], ["H", 0.6667, 0.1667, 0.3479], ["H", 0.8333, 0.5, 0.3479], ["H", 0.0, 0.8333, 0.3479], ["H", 1.0, 0.3333, 0.3479], ["Ga", 0.0115, 0.5102, 0.9994], ["Ga", 0.1721, 0.8447, 0.9971], ["Ga", 0.001, 0.0036, 0.9995], ["Ga", 0.1727, 0.3392, 0.0008], ["Ga", 0.3409, 0.6749, 0.0031], ["Ga", 0.3377, 0.1739, 0.9997], ["Ga", 0.5047, 0.507, 0.998], ["Ga", 0.6719, 0.8396, 0.003], ["Ga", 0.503, 0.0063, 0.0009], ["Ga", 0.6691, 0.3413, 0.0018], ["Ga", 0.8404, 0.6759, 0.0008], ["Ga", 0.8372, 0.1777, 0.9986], ["N", 0.174, 0.679, 0.014], ["N", 0.3364, 0.0074, 0.0138], ["N", 0.1678, 0.17, 0.0134], ["N", 0.3396, 0.5061, 0.0147], ["N", 0.5064, 0.8408, 0.0154], ["N", 0.5013, 0.341, 0.0141], ["N", 0.6696, 0.6709, 0.0142], ["N", 0.837, 0.0091, 0.0139], ["N", 0.671, 0.1736, 0.0149], ["N", 0.8421, 0.5081, 0.013], ["N", 0.006, 0.8413, 0.0142], ["N", 0.0052, 0.3405, 0.0132], ["Ga", 0.1672, 0.6689, 0.0563], ["Ga", 0.333, 0.0004, 0.056], ["Ga", 0.1668, 0.1667, 0.0561], ["Ga", 0.3347, 0.5004, 0.0567], ["Ga", 0.5008, 0.8346, 0.0574], ["Ga", 0.4996, 0.3342, 0.0563], ["Ga", 0.6664, 0.6661, 0.0566], ["Ga", 0.8346, 0.002, 0.0564], ["Ga", 0.6674, 0.1671, 0.0566], ["Ga", 0.8349, 0.5011, 0.0561], ["Ga", 0.0016, 0.8347, 0.0562], ["Ga", 0.0003, 0.3341, 0.056], ["N", 0.0, 0.5, 0.0704], ["N", 0.1667, 0.8333, 0.0704], ["N", 0.0, 0.0, 0.0704], ["N", 0.1667, 0.3333, 0.0704], ["N", 0.3333, 0.6667, 0.0704], ["N", 0.3333, 0.1667, 0.0704], ["N", 0.5, 0.5, 0.0704], ["N", 0.6667, 0.8333, 0.0704], ["N", 0.5, 0.0, 0.0704], ["N", 0.6667, 0.3333, 0.0704], ["N", 0.8333, 0.6667, 0.0704], ["N", 0.8333, 0.1667, 0.0704], ["Ga", 0.0, 0.5, 0.1129], ["Ga", 0.1667, 0.8333, 0.1129], ["Ga", 0.0, 0.0, 0.1129], ["Ga", 0.1667, 0.3333, 0.1129], ["Ga", 0.3333, 0.6667, 0.1129], ["Ga", 0.3333, 0.1667, 0.1129], ["Ga", 0.5, 0.5, 0.1129], ["Ga", 0.6667, 0.8333, 0.1129], ["Ga", 0.5, 0.0, 0.1129], ["Ga", 0.6667, 0.3333, 0.1129], ["Ga", 0.8333, 0.6667, 0.1129], ["Ga", 0.8333, 0.1667, 0.1129], ["N", 0.1667, 0.6667, 0.1268], ["N", 0.3333, 1.0, 0.1268], ["N", 0.1667, 0.1667, 0.1268], ["N", 0.3333, 0.5, 0.1268], ["N", 0.5, 0.8333, 0.1268], ["N", 0.5, 0.3333, 0.1268], ["N", 0.6667, 0.6667, 0.1268], ["N", 0.8333, 1.0, 0.1268], ["N", 0.6667, 0.1667, 0.1268], ["N", 0.8333, 0.5, 0.1268], ["N", 0.0, 0.8333, 0.1268], ["N", 1.0, 0.3333, 0.1268], ["Ga", 0.1667, 0.6667, 0.1693], ["Ga", 0.3333, 1.0, 0.1693], ["Ga", 0.1667, 0.1667, 0.1693], ["Ga", 0.3333, 0.5, 0.1693], ["Ga", 0.5, 0.8333, 0.1693], ["Ga", 0.5, 0.3333, 0.1693], ["Ga", 0.6667, 0.6667, 0.1693], ["Ga", 0.8333, 1.0, 0.1693], ["Ga", 0.6667, 0.1667, 0.1693], ["Ga", 0.8333, 0.5, 0.1693], ["Ga", 0.0, 0.8333, 0.1693], ["Ga", 1.0, 0.3333, 0.1693], ["N", 0.0, 0.5, 0.1832], ["N", 0.1667, 0.8333, 0.1832], ["N", 0.0, 0.0, 0.1832], ["N", 0.1667, 0.3333, 0.1832], ["N", 0.3333, 0.6667, 0.1832], ["N", 0.3333, 0.1667, 0.1832], ["N", 0.5, 0.5, 0.1832], ["N", 0.6667, 0.8333, 0.1832], ["N", 0.5, 0.0, 0.1832], ["N", 0.6667, 0.3333, 0.1832], ["N", 0.8333, 0.6667, 0.1832], ["N", 0.8333, 0.1667, 0.1832], ["Ga", 0.0, 0.5, 0.2258], ["Ga", 0.1667, 0.8333, 0.2258], ["Ga", 0.0, 0.0, 0.2258], ["Ga", 0.1667, 0.3333, 0.2258], ["Ga", 0.3333, 0.6667, 0.2258], ["Ga", 0.3333, 0.1667, 0.2258], ["Ga", 0.5, 0.5, 0.2258], ["Ga", 0.6667, 0.8333, 0.2258], ["Ga", 0.5, 0.0, 0.2258], ["Ga", 0.6667, 0.3333, 0.2258], ["Ga", 0.8333, 0.6667, 0.2258], ["Ga", 0.8333, 0.1667, 0.2258], ["N", 0.1667, 0.6667, 0.2397], ["N", 0.3333, 1.0, 0.2397], ["N", 0.1667, 0.1667, 0.2397], ["N", 0.3333, 0.5, 0.2397], ["N", 0.5, 0.8333, 0.2397], ["N", 0.5, 0.3333, 0.2397], ["N", 0.6667, 0.6667, 0.2397], ["N", 0.8333, 1.0, 0.2397], ["N", 0.6667, 0.1667, 0.2397], ["N", 0.8333, 0.5, 0.2397], ["N", 0.0, 0.8333, 0.2397], ["N", 1.0, 0.3333, 0.2397], ["H", 0.3333, 1.0, 0.2618], ["H", 0.1667, 0.1667, 0.2618], ["H", 0.3333, 0.5, 0.2618], ["H", 0.5, 0.8333, 0.2618], ["H", 0.6667, 0.6667, 0.2618], ["H", 0.6667, 0.1667, 0.2618], ["H", 0.8333, 0.5, 0.2618], ["H", 0.0, 0.8333, 0.2618], ["H", 1.0, 0.3333, 0.2618], ["Ti", 0.4571, 0.8019, 0.8441], ["O", 0.996, 0.0381, 0.6528], ["O", 0.2095, 0.3731, 0.9613], ["N", 0.8215, 0.1675, 0.9566], ["Ti", 0.6933, 0.5829, 0.7866], ["Al", 0.5955, 0.6175, 0.8412], ["Al", 0.6817, 0.6774, 0.9441], ["O", 0.7072, 0.5142, 0.6933], ["O", 0.9863, 0.9292, 0.7998], ["Ti", 0.8575, 0.4901, 0.6752], ["O", 0.088, 0.3605, 0.7075], ["N", 0.3115, 0.3862, 0.7527], ["N", 0.588, 0.0696, 0.7504], ["O", 0.7235, 0.908, 0.7562], ["O", 0.8744, 0.6323, 0.8005], ["Ti", 0.8177, 0.6132, 0.8896], ["N", 0.6615, 0.7359, 0.703], ["Al", 0.2766, 0.028, 0.9364], ["Ti", 0.6866, 0.1797, 0.6737], ["Al", 0.722, 0.872, 0.8864], ["O", 0.3032, 0.4816, 0.9141], ["N", 0.7998, 0.3234, 0.699], ["O", 0.2799, 0.7742, 0.6947], ["O", 0.6692, 0.8391, 0.9591], ["O", 0.2919, 0.6456, 0.8591], ["N", 0.7734, 0.6414, 0.8501], ["O", 0.4433, 0.4473, 0.8418], ["O", 0.8339, 0.0404, 0.9072], ["O", 0.4935, 0.0056, 0.6482], ["Al", 0.5073, 0.8394, 0.947], ["N", 0.9808, 0.6992, 0.9127], ["O", 0.9146, 0.5243, 0.8672], ["O", 0.2579, 0.0944, 0.753], ["O", 0.4564, 0.6746, 0.7537], ["Ti", 0.3656, 0.366, 0.9385], ["O", 0.293, 0.6197, 0.6499], ["N", 0.0198, 0.5786, 0.7], ["O", 0.3224, 0.8796, 0.7488], ["O", 0.3694, 0.6823, 0.9623], ["O", 0.1348, 0.0142, 0.9128], ["Al", 0.4765, 0.2652, 0.8255], ["N", 0.0951, 0.9564, 0.8505], ["N", 0.6411, 0.6972, 0.8038], ["N", 0.7778, 0.7654, 0.9096], ["N", 0.6697, 0.5968, 0.7462], ["Ti", 0.4318, 0.0751, 0.7308], ["O", 0.0201, 0.2257, 0.8133], ["N", 0.6682, 0.1928, 0.9049], ["N", 0.1606, 0.8567, 0.9559], ["O", 0.3949, 0.0448, 0.9084], ["Ti", 0.9745, 0.411, 0.7231], ["O", 0.3923, 0.2873, 0.9063], ["O", 0.7017, 0.3208, 0.6487], ["O", 0.567, 0.3986, 0.7956], ["Al", 0.1026, 0.6872, 0.9371], ["O", 0.5188, 0.5525, 0.6483], ["N", 0.5294, 0.2765, 0.742], ["N", 0.5076, 0.9953, 0.9601], ["O", 0.83, 0.6455, 0.6495], ["O", 0.8343, 0.7018, 0.9616], ["Al", 0.1584, 0.65, 0.6678], ["O", 0.0047, 0.5204, 0.647], ["Ti", 0.2546, 0.3386, 0.8291], ["Ti", 0.2785, 0.5301, 0.7693], ["O", 0.1807, 0.177, 0.7023], ["Ti", 0.208, 0.1062, 0.8757], ["Al", 0.7516, 0.0713, 0.7385], ["Al", 0.673, 0.1547, 0.8409], ["O", 0.6577, 0.3213, 0.9625], ["Al", 0.2319, 0.3447, 0.7161], ["O", 0.8853, 0.235, 0.7551], ["O", 0.3804, 0.4961, 0.7], ["O", 0.2527, 0.9842, 0.7043], ["Al", 0.166, 0.0102, 0.8114], ["Ti", 0.3869, 0.934, 0.7873], ["N", 0.147, 0.2341, 0.8628], ["Ti", 0.2031, 0.5245, 0.8885], ["Ti", 0.6862, 0.6573, 0.6688], ["N", 0.4643, 0.8274, 0.8034], ["O", 0.739, 0.1723, 0.8049], ["O", 0.9643, 0.9899, 0.9595], ["Ti", 0.9768, 0.585, 0.7729], ["O", 0.0409, 0.7335, 0.7498], ["O", 0.5115, 0.0936, 0.6952], ["N", 0.4789, 0.1328, 0.797], ["Al", 0.8269, 0.0058, 0.6673], ["Al", 0.5182, 0.0016, 0.8955], ["O", 0.229, 0.894, 0.8049], ["O", 0.0736, 0.5423, 0.9604], ["Ti", 0.6354, 0.2198, 0.7743], ["Al", 0.1743, 0.1598, 0.6636], ["Al", 0.1778, 0.7267, 0.729], ["O", 0.9325, 0.4399, 0.8055], ["O", 0.2838, 0.0936, 0.6503], ["Al", 0.9168, 0.2754, 0.794], ["O", 0.8387, 0.1919, 0.86], ["Al", 0.9652, 0.1425, 0.8472], ["Al", 0.8304, 0.0135, 0.9459], ["O", 0.8465, 0.9561, 0.8535], ["O", 0.3272, 0.1819, 0.959], ["Ti", 0.6542, 0.1717, 0.9477], ["N", 0.5348, 0.986, 0.8565], ["O", 0.1906, 0.8089, 0.6478], ["N", 0.2272, 0.3296, 0.6492], ["N", 0.5202, 0.516, 0.9558], ["Al", 0.684, 0.4433, 0.729], ["O", 0.7244, 0.8378, 0.6494], ["O", 0.2563, 0.4837, 0.8062], ["O", 0.0215, 0.3812, 0.9002], ["Ti", 0.9765, 0.8443, 0.9305], ["Al", 0.5798, 0.7925, 0.7808], ["Ti", 0.3328, 0.9514, 0.6714], ["N", 0.1286, 0.5535, 0.7541], ["Al", 0.5124, 0.5967, 0.7267], ["Ti", 0.9158, 0.8486, 0.8342], ["O", 0.8197, 0.4491, 0.7523], ["Al", 0.346, 0.5004, 0.6622], ["O", 0.5545, 0.8718, 0.9098], ["O", 0.3892, 0.1765, 0.859], ["Ti", 0.5462, 0.2744, 0.8879], ["Ti", 0.8237, 0.4871, 0.8354], ["Ti", 0.7853, 0.803, 0.7332], ["N", 0.6489, 0.3125, 0.8468], ["Ti", 0.3787, 0.2691, 0.7687], ["Al", 0.1412, 0.0254, 0.7233], ["O", 0.7954, 0.128, 0.648], ["O", 0.584, 0.75, 0.8612], ["O", 0.2148, 0.6488, 0.9163], ["O", 0.9618, 0.9162, 0.7218], ["O", 0.7737, 0.0485, 0.7007], ["N", 0.2862, 0.2094, 0.8079], ["Al", 0.2252, 0.5303, 0.9457], ["O", 0.6634, 0.4507, 0.9008], ["Ti", 0.8555, 0.2227, 0.9]]}, "structure_after_r2scan": {"lattice_angstrom": [[9.567, 5.524, 0.0], [-9.567, 5.524, 0.0], [0.0, 0.0, 46.014]], "sites_fractional": [["Ga", 0.9982, 0.4958, 0.6079], ["Ga", 0.1668, 0.8287, 0.6084], ["Ga", 0.9955, 0.9987, 0.6111], ["Ga", 0.1701, 0.3284, 0.6113], ["Ga", 0.3271, 0.6594, 0.6098], ["Ga", 0.3266, 0.1546, 0.6111], ["Ga", 0.4992, 0.4982, 0.6082], ["Ga", 0.67, 0.8293, 0.6101], ["Ga", 0.4984, 0.9951, 0.6088], ["Ga", 0.6676, 0.3272, 0.6095], ["Ga", 0.8344, 0.6611, 0.6094], ["Ga", 0.8294, 0.1622, 0.6088], ["N", 0.1655, 0.6624, 0.5944], ["N", 0.3324, 0.995, 0.5948], ["N", 0.1635, 0.1586, 0.5957], ["N", 0.3335, 0.498, 0.595], ["N", 0.4996, 0.826, 0.5974], ["N", 0.4968, 0.3268, 0.5982], ["N", 0.6686, 0.6633, 0.5954], ["N", 0.832, 0.9967, 0.5954], ["N", 0.6642, 0.1616, 0.5947], ["N", 0.8306, 0.4949, 0.5949], ["N", 0.9991, 0.8324, 0.5973], ["N", 0.0004, 0.328, 0.5967], ["Ga", 0.167, 0.6663, 0.5527], ["Ga", 0.3333, 0.9999, 0.553], ["Ga", 0.1661, 0.1656, 0.5538], ["Ga", 0.3328, 0.4997, 0.5532], ["Ga", 0.5, 0.832, 0.554], ["Ga", 0.4992, 0.3318, 0.5541], ["Ga", 0.6672, 0.6667, 0.5532], ["Ga", 0.8336, 0.9997, 0.5533], ["Ga", 0.6664, 0.1661, 0.5529], ["Ga", 0.8329, 0.4995, 0.5529], ["Ga", 1.0, 0.8341, 0.5539], ["Ga", 0.0006, 0.3324, 0.5538], ["N", 0.0, 0.5, 0.5394], ["N", 0.1667, 0.8333, 0.5394], ["N", 0.0, 0.0, 0.5394], ["N", 0.1667, 0.3333, 0.5394], ["N", 0.3333, 0.6667, 0.5394], ["N", 0.3333, 0.1667, 0.5394], ["N", 0.5, 0.5, 0.5394], ["N", 0.6667, 0.8333, 0.5394], ["N", 0.5, 0.0, 0.5394], ["N", 0.6667, 0.3333, 0.5394], ["N", 0.8333, 0.6667, 0.5394], ["N", 0.8333, 0.1667, 0.5394], ["Ga", 0.0, 0.5, 0.4969], ["Ga", 0.1667, 0.8333, 0.4969], ["Ga", 0.0, 0.0, 0.4969], ["Ga", 0.1667, 0.3333, 0.4969], ["Ga", 0.3333, 0.6667, 0.4969], ["Ga", 0.3333, 0.1667, 0.4969], ["Ga", 0.5, 0.5, 0.4969], ["Ga", 0.6667, 0.8333, 0.4969], ["Ga", 0.5, 0.0, 0.4969], ["Ga", 0.6667, 0.3333, 0.4969], ["Ga", 0.8333, 0.6667, 0.4969], ["Ga", 0.8333, 0.1667, 0.4969], ["N", 0.1667, 0.6667, 0.483], ["N", 0.3333, 1.0, 0.483], ["N", 0.1667, 0.1667, 0.483], ["N", 0.3333, 0.5, 0.483], ["N", 0.5, 0.8333, 0.483], ["N", 0.5, 0.3333, 0.483], ["N", 0.6667, 0.6667, 0.483], ["N", 0.8333, 1.0, 0.483], ["N", 0.6667, 0.1667, 0.483], ["N", 0.8333, 0.5, 0.483], ["N", 0.0, 0.8333, 0.483], ["N", 1.0, 0.3333, 0.483], ["Ga", 0.1667, 0.6667, 0.4404], ["Ga", 0.3333, 1.0, 0.4404], ["Ga", 0.1667, 0.1667, 0.4404], ["Ga", 0.3333, 0.5, 0.4404], ["Ga", 0.5, 0.8333, 0.4404], ["Ga", 0.5, 0.3333, 0.4404], ["Ga", 0.6667, 0.6667, 0.4404], ["Ga", 0.8333, 1.0, 0.4404], ["Ga", 0.6667, 0.1667, 0.4404], ["Ga", 0.8333, 0.5, 0.4404], ["Ga", 0.0, 0.8333, 0.4404], ["Ga", 1.0, 0.3333, 0.4404], ["N", 0.0, 0.5, 0.4265], ["N", 0.1667, 0.8333, 0.4265], ["N", 0.0, 0.0, 0.4265], ["N", 0.1667, 0.3333, 0.4265], ["N", 0.3333, 0.6667, 0.4265], ["N", 0.3333, 0.1667, 0.4265], ["N", 0.5, 0.5, 0.4265], ["N", 0.6667, 0.8333, 0.4265], ["N", 0.5, 0.0, 0.4265], ["N", 0.6667, 0.3333, 0.4265], ["N", 0.8333, 0.6667, 0.4265], ["N", 0.8333, 0.1667, 0.4265], ["Ga", 0.0, 0.5, 0.384], ["Ga", 0.1667, 0.8333, 0.384], ["Ga", 0.0, 0.0, 0.384], ["Ga", 0.1667, 0.3333, 0.384], ["Ga", 0.3333, 0.6667, 0.384], ["Ga", 0.3333, 0.1667, 0.384], ["Ga", 0.5, 0.5, 0.384], ["Ga", 0.6667, 0.8333, 0.384], ["Ga", 0.5, 0.0, 0.384], ["Ga", 0.6667, 0.3333, 0.384], ["Ga", 0.8333, 0.6667, 0.384], ["Ga", 0.8333, 0.1667, 0.384], ["N", 0.1667, 0.6667, 0.3701], ["N", 0.3333, 1.0, 0.3701], ["N", 0.1667, 0.1667, 0.3701], ["N", 0.3333, 0.5, 0.3701], ["N", 0.5, 0.8333, 0.3701], ["N", 0.5, 0.3333, 0.3701], ["N", 0.6667, 0.6667, 0.3701], ["N", 0.8333, 1.0, 0.3701], ["N", 0.6667, 0.1667, 0.3701], ["N", 0.8333, 0.5, 0.3701], ["N", 0.0, 0.8333, 0.3701], ["N", 1.0, 0.3333, 0.3701], ["H", 0.3333, 1.0, 0.3479], ["H", 0.1667, 0.1667, 0.3479], ["H", 0.3333, 0.5, 0.3479], ["H", 0.5, 0.8333, 0.3479], ["H", 0.6667, 0.6667, 0.3479], ["H", 0.6667, 0.1667, 0.3479], ["H", 0.8333, 0.5, 0.3479], ["H", 0.0, 0.8333, 0.3479], ["H", 1.0, 0.3333, 0.3479], ["Ga", 0.0085, 0.5079, 0.9996], ["Ga", 0.1688, 0.8422, 0.997], ["Ga", 0.9979, 0.001, 0.9989], ["Ga", 0.1695, 0.3371, 0.0008], ["Ga", 0.3373, 0.672, 0.0031], ["Ga", 0.3339, 0.1711, 0.9994], ["Ga", 0.5007, 0.5039, 0.9981], ["Ga", 0.6686, 0.8368, 0.0028], ["Ga", 0.4998, 0.0034, 0.0007], ["Ga", 0.6667, 0.339, 0.0018], ["Ga", 0.8371, 0.6737, 0.0007], ["Ga", 0.8348, 0.1749, 0.9983], ["N", 0.1714, 0.6768, 0.0141], ["N", 0.3335, 0.0054, 0.0136], ["N", 0.1647, 0.1676, 0.0132], ["N", 0.3365, 0.5038, 0.0148], ["N", 0.5035, 0.8379, 0.0153], ["N", 0.4983, 0.338, 0.014], ["N", 0.6666, 0.6687, 0.0142], ["N", 0.8343, 0.0062, 0.0137], ["N", 0.6687, 0.1713, 0.0147], ["N", 0.8393, 0.5063, 0.013], ["N", 0.003, 0.8392, 0.014], ["N", 0.0023, 0.3383, 0.0133], ["Ga", 0.1669, 0.6688, 0.0563], ["Ga", 0.3327, 0.0003, 0.0559], ["Ga", 0.1662, 0.1663, 0.0559], ["Ga", 0.3343, 0.5002, 0.0567], ["Ga", 0.5005, 0.8343, 0.0573], ["Ga", 0.4991, 0.3338, 0.0562], ["Ga", 0.666, 0.6659, 0.0565], ["Ga", 0.8342, 0.0017, 0.0562], ["Ga", 0.6672, 0.1668, 0.0564], ["Ga", 0.8346, 0.501, 0.0561], ["Ga", 0.0012, 0.8346, 0.056], ["Ga", 0.9999, 0.3338, 0.056], ["N", 0.0, 0.5, 0.0704], ["N", 0.1667, 0.8333, 0.0704], ["N", 0.0, 0.0, 0.0704], ["N", 0.1667, 0.3333, 0.0704], ["N", 0.3333, 0.6667, 0.0704], ["N", 0.3333, 0.1667, 0.0704], ["N", 0.5, 0.5, 0.0704], ["N", 0.6667, 0.8333, 0.0704], ["N", 0.5, 0.0, 0.0704], ["N", 0.6667, 0.3333, 0.0704], ["N", 0.8333, 0.6667, 0.0704], ["N", 0.8333, 0.1667, 0.0704], ["Ga", 0.0, 0.5, 0.1129], ["Ga", 0.1667, 0.8333, 0.1129], ["Ga", 0.0, 0.0, 0.1129], ["Ga", 0.1667, 0.3333, 0.1129], ["Ga", 0.3333, 0.6667, 0.1129], ["Ga", 0.3333, 0.1667, 0.1129], ["Ga", 0.5, 0.5, 0.1129], ["Ga", 0.6667, 0.8333, 0.1129], ["Ga", 0.5, 0.0, 0.1129], ["Ga", 0.6667, 0.3333, 0.1129], ["Ga", 0.8333, 0.6667, 0.1129], ["Ga", 0.8333, 0.1667, 0.1129], ["N", 0.1667, 0.6667, 0.1268], ["N", 0.3333, 1.0, 0.1268], ["N", 0.1667, 0.1667, 0.1268], ["N", 0.3333, 0.5, 0.1268], ["N", 0.5, 0.8333, 0.1268], ["N", 0.5, 0.3333, 0.1268], ["N", 0.6667, 0.6667, 0.1268], ["N", 0.8333, 1.0, 0.1268], ["N", 0.6667, 0.1667, 0.1268], ["N", 0.8333, 0.5, 0.1268], ["N", 0.0, 0.8333, 0.1268], ["N", 1.0, 0.3333, 0.1268], ["Ga", 0.1667, 0.6667, 0.1693], ["Ga", 0.3333, 1.0, 0.1693], ["Ga", 0.1667, 0.1667, 0.1693], ["Ga", 0.3333, 0.5, 0.1693], ["Ga", 0.5, 0.8333, 0.1693], ["Ga", 0.5, 0.3333, 0.1693], ["Ga", 0.6667, 0.6667, 0.1693], ["Ga", 0.8333, 1.0, 0.1693], ["Ga", 0.6667, 0.1667, 0.1693], ["Ga", 0.8333, 0.5, 0.1693], ["Ga", 0.0, 0.8333, 0.1693], ["Ga", 1.0, 0.3333, 0.1693], ["N", 0.0, 0.5, 0.1832], ["N", 0.1667, 0.8333, 0.1832], ["N", 0.0, 0.0, 0.1832], ["N", 0.1667, 0.3333, 0.1832], ["N", 0.3333, 0.6667, 0.1832], ["N", 0.3333, 0.1667, 0.1832], ["N", 0.5, 0.5, 0.1832], ["N", 0.6667, 0.8333, 0.1832], ["N", 0.5, 0.0, 0.1832], ["N", 0.6667, 0.3333, 0.1832], ["N", 0.8333, 0.6667, 0.1832], ["N", 0.8333, 0.1667, 0.1832], ["Ga", 0.0, 0.5, 0.2258], ["Ga", 0.1667, 0.8333, 0.2258], ["Ga", 0.0, 0.0, 0.2258], ["Ga", 0.1667, 0.3333, 0.2258], ["Ga", 0.3333, 0.6667, 0.2258], ["Ga", 0.3333, 0.1667, 0.2258], ["Ga", 0.5, 0.5, 0.2258], ["Ga", 0.6667, 0.8333, 0.2258], ["Ga", 0.5, 0.0, 0.2258], ["Ga", 0.6667, 0.3333, 0.2258], ["Ga", 0.8333, 0.6667, 0.2258], ["Ga", 0.8333, 0.1667, 0.2258], ["N", 0.1667, 0.6667, 0.2397], ["N", 0.3333, 1.0, 0.2397], ["N", 0.1667, 0.1667, 0.2397], ["N", 0.3333, 0.5, 0.2397], ["N", 0.5, 0.8333, 0.2397], ["N", 0.5, 0.3333, 0.2397], ["N", 0.6667, 0.6667, 0.2397], ["N", 0.8333, 1.0, 0.2397], ["N", 0.6667, 0.1667, 0.2397], ["N", 0.8333, 0.5, 0.2397], ["N", 0.0, 0.8333, 0.2397], ["N", 1.0, 0.3333, 0.2397], ["H", 0.3333, 1.0, 0.2618], ["H", 0.1667, 0.1667, 0.2618], ["H", 0.3333, 0.5, 0.2618], ["H", 0.5, 0.8333, 0.2618], ["H", 0.6667, 0.6667, 0.2618], ["H", 0.6667, 0.1667, 0.2618], ["H", 0.8333, 0.5, 0.2618], ["H", 0.0, 0.8333, 0.2618], ["H", 1.0, 0.3333, 0.2618], ["Ti", 0.4445, 0.7944, 0.8441], ["O", 0.9902, 0.0349, 0.6528], ["O", 0.2032, 0.3702, 0.9614], ["N", 0.8171, 0.1614, 0.9565], ["Ti", 0.6766, 0.5721, 0.7867], ["Al", 0.575, 0.6001, 0.8414], ["Al", 0.673, 0.6692, 0.9441], ["O", 0.6986, 0.5104, 0.6937], ["O", 0.9683, 0.9193, 0.799], ["Ti", 0.8507, 0.4874, 0.6756], ["O", 0.0809, 0.3615, 0.7076], ["N", 0.2875, 0.3716, 0.7534], ["N", 0.5764, 0.0686, 0.751], ["O", 0.7085, 0.901, 0.7563], ["O", 0.8602, 0.6308, 0.8007], ["Ti", 0.8053, 0.5995, 0.8896], ["N", 0.655, 0.7349, 0.7032], ["Al", 0.2663, 0.0232, 0.936], ["Ti", 0.6818, 0.1755, 0.6743], ["Al", 0.7081, 0.8589, 0.886], ["O", 0.2925, 0.4758, 0.9135], ["N", 0.794, 0.3207, 0.6993], ["O", 0.2726, 0.7709, 0.6945], ["O", 0.6631, 0.8334, 0.9591], ["O", 0.2773, 0.639, 0.8586], ["N", 0.7531, 0.6248, 0.8502], ["O", 0.4291, 0.4245, 0.8404], ["O", 0.8228, 0.0285, 0.9067], ["O", 0.4877, 0.9998, 0.6482], ["Al", 0.5015, 0.8337, 0.9471], ["N", 0.9712, 0.6913, 0.9129], ["O", 0.9049, 0.5184, 0.8667], ["O", 0.2386, 0.0831, 0.7533], ["O", 0.4403, 0.6645, 0.7537], ["Ti", 0.3578, 0.3618, 0.9385], ["O", 0.2875, 0.6156, 0.6501], ["N", 0.012, 0.5776, 0.6998], ["O", 0.3133, 0.8744, 0.748], ["O", 0.3628, 0.6783, 0.9622], ["O", 0.1253, 0.0042, 0.9117], ["Al", 0.4596, 0.2639, 0.8271], ["N", 0.0777, 0.9335, 0.8492], ["N", 0.6181, 0.6804, 0.8038], ["N", 0.7666, 0.7549, 0.9093], ["N", 0.6549, 0.5918, 0.7465], ["Ti", 0.4262, 0.0727, 0.7306], ["O", 0.0042, 0.2193, 0.8129], ["N", 0.6619, 0.1822, 0.905], ["N", 0.1552, 0.8529, 0.9558], ["O", 0.392, 0.0458, 0.9089], ["Ti", 0.9665, 0.4097, 0.7235], ["O", 0.3905, 0.2895, 0.9064], ["O", 0.6974, 0.3168, 0.6489], ["O", 0.558, 0.3833, 0.795], ["Al", 0.0949, 0.6829, 0.9374], ["O", 0.5134, 0.5496, 0.6486], ["N", 0.5121, 0.2706, 0.7422], ["N", 0.5059, 0.9912, 0.9601], ["O", 0.8243, 0.6427, 0.6498], ["O", 0.8264, 0.6966, 0.9616], ["Al", 0.1518, 0.647, 0.6678], ["O", 0.9992, 0.5184, 0.6471], ["Ti", 0.2297, 0.3193, 0.8278], ["Ti", 0.2621, 0.5195, 0.7697], ["O", 0.1715, 0.1725, 0.7022], ["Ti", 0.1884, 0.085, 0.8739], ["Al", 0.7389, 0.0684, 0.7391], ["Al", 0.6588, 0.1467, 0.8412], ["O", 0.6559, 0.3179, 0.9626], ["Al", 0.2205, 0.3393, 0.7159], ["O", 0.8768, 0.2309, 0.755], ["O", 0.3731, 0.4906, 0.7006], ["O", 0.2431, 0.9801, 0.7038], ["Al", 0.1481, 0.994, 0.8099], ["Ti", 0.3703, 0.9233, 0.7869], ["N", 0.1269, 0.212, 0.8614], ["Ti", 0.1916, 0.5211, 0.8885], ["Ti", 0.6804, 0.6534, 0.6693], ["N", 0.4513, 0.8203, 0.8036], ["O", 0.7243, 0.1696, 0.805], ["O", 0.9582, 0.984, 0.9591], ["Ti", 0.9654, 0.5869, 0.7728], ["O", 0.0303, 0.7332, 0.7489], ["O", 0.5044, 0.092, 0.6949], ["N", 0.4572, 0.1182, 0.7988], ["Al", 0.8202, 0.0023, 0.6681], ["Al", 0.5104, 0.9938, 0.8962], ["O", 0.2058, 0.8744, 0.8027], ["O", 0.0673, 0.5382, 0.9606], ["Ti", 0.6118, 0.2132, 0.7768], ["Al", 0.1687, 0.1559, 0.6637], ["Al", 0.1688, 0.7244, 0.7289], ["O", 0.9181, 0.4362, 0.8049], ["O", 0.2786, 0.0906, 0.65], ["Al", 0.9017, 0.272, 0.7936], ["O", 0.8236, 0.1787, 0.8594], ["Al", 0.9455, 0.126, 0.8459], ["Al", 0.8234, 0.0064, 0.9454], ["O", 0.8306, 0.9399, 0.8525], ["O", 0.3179, 0.1771, 0.9587], ["Ti", 0.6517, 0.168, 0.9478], ["N", 0.5234, 0.9773, 0.857], ["O", 0.1853, 0.8061, 0.6477], ["N", 0.2232, 0.3263, 0.6494], ["N", 0.5121, 0.5104, 0.956], ["Al", 0.6698, 0.439, 0.7296], ["O", 0.7189, 0.8351, 0.6498], ["O", 0.2439, 0.4767, 0.8068], ["O", 0.012, 0.374, 0.8989], ["Ti", 0.9616, 0.8342, 0.9295], ["Al", 0.563, 0.7816, 0.7809], ["Ti", 0.3271, 0.9485, 0.6715], ["N", 0.1165, 0.5515, 0.7546], ["Al", 0.5053, 0.5985, 0.7264], ["Ti", 0.8985, 0.8304, 0.833], ["O", 0.8119, 0.4522, 0.7515], ["Al", 0.3408, 0.4968, 0.6627], ["O", 0.5438, 0.8613, 0.9097], ["O", 0.3729, 0.1636, 0.8597], ["Ti", 0.5322, 0.2621, 0.8888], ["Ti", 0.8092, 0.4787, 0.8354], ["Ti", 0.7771, 0.801, 0.7338], ["N", 0.634, 0.3035, 0.8477], ["Ti", 0.356, 0.2563, 0.7682], ["Al", 0.1301, 0.0188, 0.7227], ["O", 0.7921, 0.1254, 0.6483], ["O", 0.567, 0.7353, 0.8612], ["O", 0.206, 0.6449, 0.9163], ["O", 0.9493, 0.9151, 0.7204], ["O", 0.7609, 0.0472, 0.7008], ["N", 0.2679, 0.1941, 0.8078], ["Al", 0.2191, 0.5267, 0.9455], ["O", 0.6594, 0.4388, 0.902], ["Ti", 0.8472, 0.2119, 0.8992]]}, "definitions": "The barrier for holes is the channel's valence edge less the insulator's, and that for electrons is the insulator's conduction edge less the channel's. By our own rule, the glass's valence edge passes over one filled level for every 20 anions, which in oxides usually puts it 0.2 to 0.7 eV under the highest, and with nitrogen can put it further. Its conduction edge passes over up to as many empty levels that are spread over fewer than ten atoms.", "run_times": ["r²SCAN and HSE06 on the channel's crystal (4 atoms): 11 s on 16 vCPUs (Intel Xeon).", "melt, quench and vibrations of the glass with PET-MAD, 6 runs (116 atoms): 3,328 to 3,561 s each on 4 vCPUs (AMD EPYC).", "r²SCAN relaxation of the glass in the DFT code, 6 runs (116 atoms): 139 to 421 s each on 16 vCPUs (AMD EPYC, Intel Xeon).", "levels of the glass in the DFT code, once with HSE06 and twice with dielectric-dependent PBE0, 6 runs (116 atoms): 267 to 682 s each on 16 vCPUs (AMD EPYC, Intel Xeon).", "melt and quench of the insulator on the channel with PET-MAD, 10 runs (302 atoms): 737 to 1,775 s each on 16 vCPUs (AMD EPYC, Intel Xeon).", "r²SCAN relaxation of the stack in the DFT code, 10 runs (392 atoms): 481 to 1,069 s each on 16 vCPUs (Intel Xeon)."]}